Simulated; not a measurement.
{"formula": "Al2O3", "space_group": "R-3c", "property": "a dopant's or impurity's charge states, levels and formation energy", "of": {"defect": "Gd on Al's site"}, "series": ["Guests on Al's site in Al2O3 (R-3c)", "Gd on Al's site in different crystals"], "results": {"r²SCAN": {"method": {"name": "r²SCAN supercell at one k-point, searched from several starting structures in PBEsol, corrected for its size, and set against HSE06's band edges, with the energies of the states that are stable or nearly so from a larger supercell of 190 atoms, with the 4f electrons of Gd held in the core, as many as Gd³⁺ has", "program": "VASP 6.6.1 for the supercells and the alignment of the band edges, and our DFT code for the host's permittivities, gap in HSE06 and competing phases, with our own scripts for the search, the relaxations and the size correction", "known_error": "As it's run here, against 16 measured levels of s and p elements on a site (12 in Si or Ge), this method was 0.09 eV off on average, or 7% of the gap (34% at worst), where guessing mid-gap is 31% off. That passed our mark. It gave no value for 2 more. The tests of the method as it's run here weren't blind: the calculation, and our rules for which values count, were refined after results on those cases had been seen, though nothing was fitted to them. Any level at which the 4f shell of Gd gains or loses an electron is missing, and so is any charge that needs one. Localised holes have come out as much as 0.8 eV too deep, which for Zn in Ga₂O₃ was 108% of the measured depth. Formation energies were checked only for 8 interstitial 3d metals in Si, and were 0.43 eV (16%) from measured ones on average, and mostly too low.", "formation_energies": "They are VASP's, all raised by 0.27 eV, which is our DFT code's difference from it on single points at a charge of 0, each with its own elements. That is because VASP's PAW files here are lighter."}, "values": {"host_band_gap_in_HSE06_eV": 8.11, "stable_charges": [1, 0], "transition_levels": [{"charges": "+1/0", "rests_on": "the carrier's orbital in the distorted cell without it, which avoids self-interaction", "above_valence_band_eV": 1.27, "below_conduction_band_eV": 6.84, "kind": "hole localised at the defect"}], "formation_energy_with_fermi_level_at_valence_band_top_eV": {"+1": 2.1, "0": 3.36, "-1": 11.96, "-2": 20.24}, "formation_energy_with_fermi_level_in_mid_gap_eV": 3.36, "growth_for_these_energies": {"favours_the_defect": "most", "chemical_potentials_from_elements_at_0_K_eV": {"Gd": -1.64, "Al": -0.11}, "in_equilibrium_with": ["solid Gd₃Al₅O₁₂ from the Materials Project"]}, "unpaired_electrons_outside_4f_shells": {"+1": 1, "0": 0}, "capture_of_a_carrier": {"charge_before": 1, "captures": "electron", "zero_phonon_line_eV": 6.84, "relaxation_energy_eV": 1.6, "mean_phonon_energy_meV": 84, "huang_rhys_factor": 19.1, "classical_barrier_to_nonradiative_capture_eV": 4.3, "emission_peak_if_radiative_eV": 5.24, "emission_width_at_300_K_eV": 0.9}}, "bader_charges": {"method": "Bader's partition of r²SCAN's density in our DFT code, on VASP's structures and spins, in units of e. They are usually much smaller than formal charges.", "by_the_cell's_charge": {"0": {"guest": 2.13, "atom_that_it_replaces": 2.6, "nearest_neighbours": [{"element": "O", "count": 6, "mean_charge": -1.66, "in_the_perfect_crystal": -1.73}]}}}, "second_code": {"method": "Our DFT code repeated the stable states in r²SCAN as single points on VASP's structures and spins, with its own PAW files and its own energies of the elements. It then searched each for a lower electronic state, with the spin free and the atoms held. The structures, the band edges, any change in a larger supercell and any hydrogen-like estimate are taken from the first calculation, so those aren't checked. For a localised carrier only the closed shell at its structure was repeated, since its energy is taken from that.", "levels_above_valence_band": {"(+1/0)": {"VASP_eV": 1.27, "dft_eV": 1.26, "difference_as_percent_of_the_gap": -0.1}}, "formation_energy_from_the_elements_in_mid_gap": {"VASP_eV": 1.56, "dft_eV": 1.83, "difference_as_percent": 17.5}, "search_by_charge": {"0": "It found no state more than 0.05 eV lower."}}}, "HSE06": {"method": {"name": "HSE06 supercell at one k-point, with the atoms relaxed from where r²SCAN left them after a search in PBEsol, and also from where the other hybrid did, and corrected for its size, with r²SCAN's changes of energy in a larger supercell of 190 atoms, with the 4f electrons of Gd held in the core, as many as Gd³⁺ has", "program": "Our DFT code, after the semilocal runs in VASP 6.6.1, with our own scripts for the search, the relaxations and the size correction", "known_error": "As it's run here, against 18 measured levels of s and p elements on a site (13 in Si or Ge), this method was 0.08 eV off on average, or 9% of the gap (36% at worst), and mostly too high, where guessing mid-gap is 32% off. That passed our mark. The tests of the method as it's run here weren't blind: the calculation, and our rules for which values count, were refined after results on those cases had been seen, though nothing was fitted to them. Any level at which the 4f shell of Gd gains or loses an electron is missing, and so is any charge that needs one. It usually binds a localised hole less deeply than the study in r²SCAN does."}, "values": {"host_band_gap_eV": 8.12, "stable_charges": [1, 0], "further_charges_may_be_stable": true, "transition_levels": [{"charges": "+1/0", "above_valence_band_eV": 0.48, "below_conduction_band_eV": 7.64}], "capture_of_a_carrier": {"charge_before": 1, "captures": "electron", "zero_phonon_line_eV": 7.64, "relaxation_energy_eV": 1.62, "mean_phonon_energy_meV": 83, "huang_rhys_factor": 19.4, "classical_barrier_to_nonradiative_capture_eV": 5.6, "emission_peak_if_radiative_eV": 6.02, "emission_width_at_300_K_eV": 0.9}}}, "DD-RSH-CAM": {"method": {"name": "DD-RSH-CAM supercell at one k-point, with the atoms relaxed from where r²SCAN left them after a search in PBEsol, and corrected for its size, with r²SCAN's changes of energy in a larger supercell of 190 atoms, with the 4f electrons of Gd held in the core, as many as Gd³⁺ has", "program": "Our DFT code, after the semilocal runs in VASP 6.6.1, with our own scripts for the search, the relaxations and the size correction", "known_error": "As it's run here, against 16 measured levels of s and p elements on a site (13 in Si or Ge), this method was 0.10 eV off on average, or 10% of the gap (42% at worst), and mostly too high, where guessing mid-gap is 31% off. That passed our mark. It gave no value for 2 more. The tests of the method as it's run here weren't blind: the calculation, and our rules for which values count, were refined after results on those cases had been seen, though nothing was fitted to them. Any level at which the 4f shell of Gd gains or loses an electron is missing, and so is any charge that needs one. Localised holes have come out over 1 eV too deep, which for Li in MgO is over 150% of the measured depth."}, "values": {"host_band_gap_eV": 9.99, "stable_charges": [2, 1, 0, -2], "transition_levels": [{"charges": "+2/+1", "above_valence_band_eV": 1.8, "below_conduction_band_eV": 8.19}, {"charges": "+1/0", "above_valence_band_eV": 1.81, "below_conduction_band_eV": 8.18}, {"charges": "0/-2", "above_valence_band_eV": 9.58, "below_conduction_band_eV": 0.41}], "capture_of_a_carrier": {"charge_before": 1, "captures": "electron", "zero_phonon_line_eV": 8.18, "relaxation_energy_eV": 2.0, "mean_phonon_energy_meV": 78, "huang_rhys_factor": 25.8, "classical_barrier_to_nonradiative_capture_eV": 4.77, "emission_peak_if_radiative_eV": 6.18, "emission_width_at_300_K_eV": 0.97}}}}, "agreement": "The functionals r²SCAN, HSE06 and DD-RSH-CAM agree that this defect can turn positive (a donor level), but not on whether it can also turn negative (an acceptor level): in r²SCAN and HSE06 it is stable at a charge of +1 and 0; in DD-RSH-CAM at +2, +1, 0 and −2. A level counts here however deep it is, and needn't dope the crystal. In HSE06 a state at a disputed charge isn't counted, so that difference may not be real. Further charges may be stable in HSE06. The one level that can be compared is (+1/0): r²SCAN, HSE06 and DD-RSH-CAM put it 16%, 6% and 18% of the way up their gaps, and differ by 12% of the gap. These results aren't independent: the hybrids start from r²SCAN's structures and spins, or from each other's, and try no other charge, and r²SCAN takes HSE06's band edges. At a charge of +2 their spins differ, with a net moment of 0 μB in r²SCAN, 2 μB in HSE06 and 2 μB in DD-RSH-CAM.", "formation_energy_from_the_elements_in_mid_gap": {"about": "The guest comes from its element at 0 K, and any atom that it replaces returns to its own, so no compound limits their chemical potentials. The Fermi level is in the middle of HSE06's gap, and each method has its own lowest charge there. The elements have r²SCAN's structures and magnetic orders in each method, but for weak moments and moves worth under 0.05 eV, and any change that r²SCAN found in a larger supercell is added in each. Unless it's noted otherwise, the r²SCAN and rev-vdW-DF2 values are VASP's, shifted by our DFT code's difference from it on single points in r²SCAN. The HSE06 value comes from the same code and supercells as its levels, with no dispersion forces. The rev-vdW-DF2 value comes from single points in VASP on r²SCAN's structures and spins, at each charge within 0.5 eV of the lowest in r²SCAN. HSE06's and rev-vdW-DF2's formation energies haven't been checked against measurements. The shift of VASP's values is 0.27 eV upwards. The 4f electrons of Gd are held in the core, in the metal too, which may move all these values alike by some tenths of an eV.", "r²SCAN": {"program": "VASP, shifted towards our DFT code", "charge": 0, "energy_eV": 1.83}, "HSE06": {"program": "our DFT code", "charge": 0, "energy_eV": 1.82, "by_charge_with_fermi_level_at_valence_band_top_eV": {"+1": 1.34, "0": 1.82}}, "rev-vdW-DF2": {"program": "VASP, shifted towards our DFT code", "charge": 0, "energy_eV": 2.06}, "agreement": {"on_the_sign": "they agree", "spread_eV": 0.24, "spread_as_percent_of_the_mean_size": 13}}, "explaining_quantities": {"about": "These are for the first supercell, and the charges that came out stable, except those whose energy is only an estimate. Each functional relaxes from the last one's structure, and stops once it's predicted to gain under 8 meV more (16 in r²SCAN, after its first step), so distances may be a few hundredths of an Å off its own minimum, or still the last one's. One k-point can split bonds that should be equal, by as much as 6% for a soft centre in a narrow gap, and so a splitting of that size doesn't show a real distortion. A guest's move off its site may be false too. Orbitals are Kohn–Sham ones at the supercell's one k-point, which misses the band edges, and count from that functional's own valence-band top with no correction for the cell's charge, so they aren't transition levels. The nearest atoms needn't all be bonded.", "host_band_edges_on_r²SCAN's_structure_with_the_mean_potentials_aligned": {"r²SCAN": {"valence_band_top_eV": 0.0, "conduction_band_bottom_eV": 7.15}, "HSE06": {"valence_band_top_eV": -0.88, "conduction_band_bottom_eV": 7.23}}, "host_static_permittivity_in_r²SCAN_principal_values": [9.4, 9.4, 11.4], "r²SCAN": {"moments_and_shares": "within VASP's atomic spheres", "nearest_atoms_of_the_replaced_atom_Å": {"O": [1.86, 1.86, 1.86, 1.97, 1.97, 1.97]}, "by_charge": {"+1": {"nearest_atoms_Å": {"O": [2.08, 2.09, 2.15, 2.33, 2.34, 2.38]}, "guest_off_its_site_Å": 0.43, "largest_move_of_a_host_atom_Å": 0.53, "percent_of_the_trapped_carrier_on_the_guest": 8}, "0": {"nearest_atoms_Å": {"O": [2.08, 2.08, 2.08, 2.35, 2.35, 2.35]}, "guest_off_its_site_Å": 0.41, "largest_move_of_a_host_atom_Å": 0.38, "the_cell's_moment_μB": 0, "highest_filled_orbital": {"eV": 0.27, "percent_on_the_guest": 10}, "lowest_empty_orbital": {"eV": 8.03, "percent_on_the_guest": 42}}}}, "HSE06": {"moments_and_shares": "Hirshfeld's and Voronoi's, in our DFT code", "nearest_atoms_of_the_replaced_atom_Å": {"O": [1.86, 1.86, 1.86, 1.97, 1.97, 1.97]}, "by_charge": {"+2": {"is_settled": false, "nearest_atoms_Å": {"O": [2.09, 2.17, 2.17, 2.32, 2.35, 2.36]}, "guest_off_its_site_Å": 0.44, "largest_move_of_a_host_atom_Å": 0.51, "the_cell's_moment_μB": 2, "moment_on_the_guest_μB": 0.04, "highest_filled_orbital": {"eV": -0.04, "percent_on_the_guest": 1}, "lowest_empty_orbital": {"eV": 1.63, "percent_on_the_guest": 2}}, "+1": {"nearest_atoms_Å": {"O": [2.08, 2.08, 2.15, 2.34, 2.34, 2.39]}, "guest_off_its_site_Å": 0.44, "largest_move_of_a_host_atom_Å": 0.53, "the_cell's_moment_μB": 1, "moment_on_the_guest_μB": 0.02, "highest_filled_orbital": {"eV": 0.11, "percent_on_the_guest": 2}, "lowest_empty_orbital": {"eV": 2.03, "percent_on_the_guest": 3}}, "0": {"nearest_atoms_Å": {"O": [2.06, 2.06, 2.07, 2.36, 2.36, 2.36]}, "guest_off_its_site_Å": 0.42, "largest_move_of_a_host_atom_Å": 0.37, "the_cell's_moment_μB": 0, "highest_filled_orbital": {"eV": 0.21, "percent_on_the_guest": 3}, "lowest_empty_orbital": {"eV": 9.06, "percent_on_the_guest": 6}}}}, "DD-RSH-CAM": {"moments_and_shares": "Hirshfeld's and Voronoi's, in our DFT code", "nearest_atoms_of_the_replaced_atom_Å": {"O": [1.86, 1.86, 1.86, 1.97, 1.97, 1.97]}, "by_charge": {"+2": {"nearest_atoms_Å": {"O": [2.1, 2.17, 2.17, 2.34, 2.38, 2.38]}, "guest_off_its_site_Å": 0.45, "largest_move_of_a_host_atom_Å": 0.51, "the_cell's_moment_μB": 2, "moment_on_the_guest_μB": 0.01, "highest_filled_orbital": {"eV": -0.02, "percent_on_the_guest": 2}, "lowest_empty_orbital": {"eV": 4.41, "percent_on_the_guest": 1}}, "+1": {"nearest_atoms_Å": {"O": [2.09, 2.1, 2.17, 2.34, 2.35, 2.4]}, "guest_off_its_site_Å": 0.44, "largest_move_of_a_host_atom_Å": 0.55, "the_cell's_moment_μB": 1, "moment_on_the_guest_μB": 0.01, "highest_filled_orbital": {"eV": 0.08, "percent_on_the_guest": 2}, "lowest_empty_orbital": {"eV": 5.0, "percent_on_the_guest": 2}}, "0": {"nearest_atoms_Å": {"O": [2.07, 2.07, 2.08, 2.36, 2.37, 2.37]}, "guest_off_its_site_Å": 0.41, "largest_move_of_a_host_atom_Å": 0.37, "the_cell's_moment_μB": 0, "highest_filled_orbital": {"eV": 0.16, "percent_on_the_guest": 3}, "lowest_empty_orbital": {"eV": 11.03, "percent_on_the_guest": 6}}, "-2": {"nearest_atoms_Å": {"O": [2.13, 2.13, 2.14, 2.33, 2.33, 2.33]}, "guest_off_its_site_Å": 0.27, "largest_move_of_a_host_atom_Å": 0.81, "the_cell's_moment_μB": 0, "highest_filled_orbital": {"eV": 6.75, "percent_on_the_guest": 21}, "lowest_empty_orbital": {"eV": 10.96, "percent_on_the_guest": 7}}}}}, "structure": {"host": {"relaxed_in": "r²SCAN", "relaxed_by": "our DFT code", "cell": {"a": 4.759, "c": 12.996}, "sites": [["Al", "12c", 0, 0, 0.1481], ["O", "18e", 0.3064, 0, 0.25]], "starting_structure": "a measured one from the Crystallography Open Database"}, "defect_in_r²SCAN": {"supercell_vectors_Å": [[-4.759, -8.244, 0.0], [-9.519, 0.0, 0.0], [-4.759, -2.748, -8.664]], "the_16_nearest_atoms_from_the_guest_by_charge_Å": {"+1": [["O", 1.05, 1.75, -0.42], ["O", -2.03, 0.19, -0.44], ["O", 0.88, -1.91, -0.47], ["O", 1.49, 0.1, 1.79], ["O", -0.76, -1.28, 1.8], ["O", -0.82, 1.35, 1.78], ["O", 1.54, -0.06, -2.44], ["O", -0.95, -1.24, -2.49], ["Al", -0.04, -2.76, 1.02], ["Al", 2.38, 1.49, 0.95], ["Al", -0.03, 0.07, 3.0], ["Al", -2.47, 1.45, 0.94], ["O", -0.76, 1.52, -2.49], ["O", 3.02, 0.17, -0.41], ["O", -1.46, -2.66, -0.42], ["Al", 2.45, -1.38, -1.32]], "0": [["O", -2.02, 0.11, -0.46], ["O", 0.93, -1.8, -0.46], ["O", 1.1, 1.71, -0.46], ["O", -0.72, -1.35, 1.79], ["O", 1.53, 0.05, 1.79], ["O", -0.81, 1.3, 1.79], ["Al", 0.03, -2.81, 0.92], ["Al", -2.45, 1.39, 0.92], ["Al", 2.43, 1.43, 0.92], ["O", -0.89, -1.34, -2.5], ["O", -0.72, 1.45, -2.5], ["O", 1.61, -0.1, -2.51], ["Al", 0.0, 0.0, 2.98], ["O", -1.43, -2.72, -0.42], ["O", 3.08, 0.12, -0.43], ["O", -1.64, 2.61, -0.43]]}}}, "notes": {"on all the methods": ["Charges from +2 to −2 were calculated, in a supercell of 80 atoms whose images lie 9.5 Å apart. There, at one mean-value k-point, away from Γ, VASP relaxed 45 defect structures with PBEsol, and then, with r²SCAN, the best at each charge that the defect held. A relaxation stops, often at its first step in the second functional, once it is predicted to gain under 4 meV more in the first or 8 meV in the second (16 after its first step), and that gain is counted. One that runs out of steps may have up to 50 meV left. The size correction (after Kumagai and Oba) uses a static permittivity of 9.4 to 11.4 by axis. Of the structures in PBEsol, 16 began from random distortions, at charges of 0 and −1, and one of these came to no usable end. Where PBEsol left other forms near the best there, the lowest few were relaxed in r²SCAN too. That stage found no clearly lower state that is counted.", "The 4f electrons of Gd are held in the core, so any band edge, level or trapping that they would bring is left out.", "An electron that might trap itself beside it wasn't sought.", "Only the nearest neighbours are listed, so longer bonds may be left out.", "Every value leaves out spin–orbit coupling, which in r²SCAN hardly changes the host's gap.", "The host was relaxed with its symmetry kept. On a coarser k-mesh that both codes took, VASP's gap with the supercell's PAW files differs from our DFT code's in HSE06 by −0.025 eV (−0.3%), and in DD-RSH-CAM by −0.117 eV (−1.2%). The conduction-band bottom is set by our DFT code's gap, so depths below it from VASP's cells would change by as much against VASP's own.", "DD-RSH-CAM's share of exact exchange comes from the electronic permittivity in r²SCAN, and wasn't made self-consistent. Fitted to the screening in the random-phase approximation on r²SCAN's bands, its inverse range is 1.56 Å⁻¹.", "The search can still miss a lower structure. In 91 settled defects of a random sample, twelve further random starting structures at each charge that they held lowered the least energy at some Fermi level by over 0.1 eV in 11, in r²SCAN's first supercell. The median of those falls was 0.4 eV (17% of the gap), and the largest 1.9 eV. Counting unstable charges too, 27 of 424 states fell by over 0.1 eV. This record's values include no such further random structures.", "To scale any error here, 0.1 eV is 1.2% of this crystal's gap in HSE06. The tests and other runs of ours that the methods' notes cite mostly used earlier builds of the programs."], "on r²SCAN": ["Aligned by the mean electrostatic potential, HSE06's valence-band top lies 0.88 eV below r²SCAN's, and its conduction-band bottom 0.07 eV above r²SCAN's, whose gap is 7.15 eV with the supercell's settings. Unless it is said below, a deep level stays put while those edges move, so its depth changes by that edge's shift.", "With r²SCAN, VASP also relaxed the states that are stable or nearly so in a larger supercell, of 190 atoms whose images lie 12.7 Å apart, and corrected them likewise. That changed their energies by +0.10 eV at +1 with the hole trapped and −0.11 eV at 0. The results include those changes, while the structures and the relaxation that follows a capture are the first cell's. Any other charge takes the change of the nearest one that was repeated without a trapped carrier. Counting from the valence-band top, the first cell alone gave (+1/0) at 1.48 eV. A still larger cell might move (+1/0) and the formation energy by up to as much again, either way.", "At the level (+1/0) the hole is localised on a pair of O that were 2.30 Å apart. Its energy is taken from the orbital that it empties, in the distorted cell with that orbital filled, since r²SCAN would spread it out, and moves with the valence-band top from r²SCAN to HSE06. No negative state was found to be stable in the gap (though the crossing (0/−1) lies only 0.48 eV inside the conduction band).", "At a charge of 0, it has 6 O at 2.08 to 2.35 Å, where Al had 6 O at 1.86 to 1.97 Å, and lies 0.4 Å off the site. At a charge of +1 the defect has the localised hole. It is shared by two O, which close from 2.30 to 2.13 Å and hold 53% and 26% of its orbital.", "At a charge of −2 it or the atoms near it can rearrange, but the best such structure that was found misses being stable by 0.66 eV where it comes nearest: it has 6 O at 2.12 to 2.33 Å, where Al had 6 O at 1.86 to 1.97 Å, and lies 0.3 Å off the site, and one Al atom has moved 0.7 Å towards the defect's site.", "At a charge of +1 the defect can capture an electron from the conduction-band bottom, which frees 6.84 eV. The atoms then move, by 1.8 amu^½ Å in mass-weighted distance, and give 1.60 eV to phonons, so the emission peaks at 5.24 eV. Of that relaxation, 0.49 eV is the correction for the cell's size, mostly for the ions' polarisation beyond it. The motion and its forces are only those within the cell. By the forces that set off that motion, the phonons' mean energy is 84 meV, and so the Huang–Rhys factor is 19. That makes the band 0.86 eV wide at half its height in the cold, and 0.90 eV at 300 K. The two states' parabolas cross 4.3 eV up, which is the classical barrier to capture without light. Any error in HSE06's gap passes into these energies. Stiff modes rule the phonons' mean energy, so the Huang–Rhys factor is a lower bound. This isn't the light of a transition within Gd's own d or f shells, which wasn't calculated. In our tests of an earlier version of this method in GaN, emission peaks were 0.15 to 0.9 eV too low, or 4 to 26% of its gap.", "By this method a hole also traps itself in the perfect crystal, by 0.80 eV, so no more than the rest of its depth binds it to the defect.", "With the Fermi level at the valence-band top, the formation energy is 3.29 eV at a charge of +2. By these runs that charge is never stable, and in a larger cell the defect may not keep it.", "O₂ is taken as no richer than at 1000 K and 1 bar, and all else is at 0 K.", "HSE06 often makes so wide a gap too narrow, by a few tenths of an eV or, in the widest, by over 2 eV, so levels may lie further from one edge or both than is given, and one just inside the true gap may be missed. The edges' error also passes into the formation energies of charged states, and of those with a shallow or localised carrier.", "The chemical potentials rest on energies at 0 K in r²SCAN, by our DFT code, of the elements, the host and any competing phases, each relaxed within its symmetry and searched for lower magnetic states in small cells. Those phases were picked from lists of known and predicted crystals by earlier calculations and learned potentials' estimates, so one may have been missed. Unmeasured cells that seem to be only the host with a little of the guest weren't counted.", "The formation energy depends only on the difference between the two chemical potentials, and other pairs may give the same.", "In our DFT code's runs too the 4f electrons of Gd were held in the core, which can put a potential that is counted from the metal some tenths of an eV off."], "on HSE06": ["Our DFT code then relaxed the perfect cell and seven of the defect's structures in HSE06, on the same lattice. The perfect cell's atoms hardly moved. The valence-band top and the gap of 8.12 eV are HSE06's by our DFT code for the crystal's own cell, whose atoms were relaxed likewise, but on a k-mesh and with its symmetry kept. That widened the gap by 0.01 eV.", "At a charge of +2 the last holes include some on the host's atoms, up to 4.2 Å from the guest. Their level of 0.38 eV is hardly deeper, if at all, than that of a hole in the perfect crystal, which we estimate at 0.25 eV. So that charge isn't counted. Whether a charge more positive than +1 is stable isn't known.", "At each structure's end our DFT code searched for a lower electronic state, with the net spin free. The atoms were held in that search, so it can miss a state that is lower only once they have moved. For the states that count it found none more than 0.03 eV lower.", "At a charge of +2 the defect was also relaxed from the structure and spin that it has in DD-RSH-CAM, which gave the state that counts, whose gain on relaxing is from there.", "With r²SCAN, VASP also relaxed the states that are stable or nearly so in a larger supercell, of 190 atoms whose images lie 12.7 Å apart, and corrected them likewise. That changed their energies by +0.10 eV at +1 and −0.11 eV at 0. HSE06 wasn't run in that cell, and its energies at those charges are given the same changes. A still larger cell might move a level by up to as much again, either way. Any other charge takes the change of the nearest one that was repeated without a trapped carrier. Where its own hole is spread and not trapped, that state takes the change of the one without it.", "As the Fermi level rises through the gap, the defect's charge seems to go from +2 to +1, then 0. (+2/+1) isn't settled, and came out 0.38 eV above the valence-band top and 7.74 eV below the conduction-band bottom. (+1/0) lies 0.48 eV above the valence-band top and 7.64 eV below the conduction-band bottom. No negative state was found to be stable in the gap (though the crossing (0/−2) lies only 0.12 eV inside the conduction band).", "Counting from the valence-band top, the study from r²SCAN's energies, in HSE06's gap of 8.11 eV on r²SCAN's structure, has (+1/0) at 1.27 eV. That study's energy at a charge of +1 isn't plain r²SCAN's, whose self-interaction tends to spread a carrier. The trapped hole's energy is taken from its orbital, as calculated in the same structure without that carrier.", "At a charge of 0, it has 6 O at 2.06 to 2.36 Å, where Al had 6 O at 1.86 to 1.97 Å, and lies 0.4 Å off the site. At a charge of +1, with one unpaired electron and 81% of the atoms' spin on two O, it has 6 O at 2.08 to 2.39 Å, where Al had 6 O at 1.86 to 1.97 Å, and lies 0.4 Å off the site. At a charge of +2, with two unpaired electrons and 71% of the atoms' spin on three O, it has 6 O at 2.09 to 2.36 Å, where Al had 6 O at 1.86 to 1.97 Å, and lies 0.4 Å off the site.", "At a charge of −2 it can rearrange, but the best such structure that was found misses being stable by 0.24 eV where it comes nearest: it has 6 O at 2.12 to 2.34 Å, where Al had 6 O at 1.86 to 1.97 Å, and lies 0.3 Å off the site, and one Al atom has moved 0.8 Å towards the defect's site.", "The defect's own relaxation in HSE06 gained 0.09 eV at +2, 0.01 eV at +1, 0.01 eV at 0, 0.00 eV at −1 and 0.01 eV at −2. With self-interaction taken out, the study in r²SCAN traps a hole 1.27 eV from the valence-band top, at a charge of +1. Methods can differ by half an eV or more on such a carrier, even on one structure.", "At a charge of +1 the defect can capture an electron from the conduction-band bottom, which frees 7.64 eV. The atoms then move, by 1.9 amu^½ Å in mass-weighted distance, and give 1.62 eV to phonons, so the emission peaks at 6.02 eV. Of that relaxation, 0.44 eV is the correction for the cell's size, mostly for the ions' polarisation beyond it. The motion and its forces are only those within the cell. By the forces that set off that motion, the phonons' mean energy is 83 meV, and so the Huang–Rhys factor is 19. That makes the band 0.87 eV wide at half its height in the cold, and 0.90 eV at 300 K. The two states' parabolas cross 5.6 eV up, which is the classical barrier to capture without light. Any error in HSE06's gap passes into these energies. Stiff modes rule the phonons' mean energy, so the Huang–Rhys factor is a lower bound. This isn't the light of a transition within Gd's own d or f shells, which wasn't calculated. This hybrid's light, as it's calculated here, wasn't checked against measurement.", "HSE06 often makes so wide a gap too narrow, by a few tenths of an eV or, in the widest, by over 2 eV, so levels may lie further from one edge or both than is given, and one just inside the true gap may be missed.", "The search can miss holes that are trapped on separate anions, and the hybrid was given a further start for them only where its notes say so, on one choice of atoms. So a state with several holes may lie lower than any here, by some tenths of an eV or more, which would move or add levels on the valence band's side."], "on DD-RSH-CAM": ["Our DFT code then relaxed the perfect cell and seven of the defect's structures in DD-RSH-CAM, on the same lattice. The perfect cell's atoms hardly moved. The valence-band top and the gap of 9.99 eV are DD-RSH-CAM's by our DFT code for the crystal's own cell, whose atoms were relaxed likewise, but on a k-mesh and with its symmetry kept. That widened the gap by 0.01 eV. DD-RSH-CAM's share of exact exchange falls from 100% at short range to 32% at long range, which is the inverse of the crystal's electronic permittivity, and is half way between at 0.3 Å.", "At each structure's end our DFT code searched for a lower electronic state, with the net spin free. The atoms were held in that search, so it can miss a state that is lower only once they have moved. For the states that count it found none more than 0.03 eV lower.", "With r²SCAN, VASP also relaxed the states that are stable or nearly so in a larger supercell, of 190 atoms whose images lie 12.7 Å apart, and corrected them likewise. That changed their energies by +0.10 eV at +1 and −0.11 eV at 0. DD-RSH-CAM wasn't run in that cell, and its energies at those charges are given the same changes. A still larger cell might move a level by up to as much again, either way. Any other charge takes the change of the nearest one that was repeated without a trapped carrier. Where its own hole is spread and not trapped, that state takes the change of the one without it.", "As the Fermi level rises through the gap, the defect's charge goes from +2 to +1, then 0, then −2. (+2/+1) lies 1.80 eV above the valence-band top and 8.19 eV below the conduction-band bottom. (+1/0) lies 1.81 eV above the valence-band top and 8.18 eV below the conduction-band bottom. (0/−2) lies 9.58 eV above the valence-band top and 0.41 eV below the conduction-band bottom. It takes more than one electron at once (negative U), and there the charge −1 lies 0.27 eV higher.", "Counting from the valence-band top, the study from r²SCAN's energies, in HSE06's gap of 8.1 eV, has (+1/0) at 1.27 eV. That puts (+1/0) 6.84 eV below HSE06's conduction-band bottom. That study's energy at a charge of +1 isn't plain r²SCAN's, whose self-interaction tends to spread a carrier. The trapped hole's energy is taken from its orbital, as calculated in the same structure without that carrier.", "At a charge of 0, it has 6 O at 2.07 to 2.37 Å, where Al had 6 O at 1.86 to 1.97 Å, and lies 0.4 Å off the site. At a charge of +1, with one unpaired electron and 72% of the atoms' spin on one O, it has 6 O at 2.09 to 2.40 Å, where Al had 6 O at 1.86 to 1.97 Å, and lies 0.4 Å off the site. At a charge of +2, with two unpaired electrons and 75% of the atoms' spin on two O, it has 6 O at 2.10 to 2.38 Å, where Al had 6 O at 1.86 to 1.97 Å, and lies 0.5 Å off the site. At a charge of −2, it has 6 O at 2.13 to 2.33 Å, where Al had 6 O at 1.86 to 1.97 Å, and lies 0.3 Å off the site, and one Al atom has moved 0.8 Å towards the defect's site.", "The defect's own relaxation in DD-RSH-CAM gained 1.16 eV at +2, 0.63 eV at +1, 0.01 eV at 0, 0.02 eV at −1 and 0.04 eV at −2. With self-interaction taken out, the study in r²SCAN traps a hole 1.27 eV from the valence-band top, at a charge of +1. Methods can differ by half an eV or more on such a carrier, even on one structure.", "At a charge of +1 the defect can capture an electron from the conduction-band bottom, which frees 8.18 eV. The atoms then move, by 2.3 amu^½ Å in mass-weighted distance, and give 2.00 eV to phonons, so the emission peaks at 6.18 eV. Of that relaxation, 0.44 eV is the correction for the cell's size, mostly for the ions' polarisation beyond it. The motion and its forces are only those within the cell. By the forces that set off that motion, the phonons' mean energy is 78 meV, and so the Huang–Rhys factor is 26. That makes the band 0.93 eV wide at half its height in the cold, and 0.97 eV at 300 K. The two states' parabolas cross 4.8 eV up, which is the classical barrier to capture without light. Any error in DD-RSH-CAM's gap passes into these energies. Stiff modes rule the phonons' mean energy, so the Huang–Rhys factor is a lower bound. This isn't the light of a transition within Gd's own d or f shells, which wasn't calculated. This hybrid's light, as it's calculated here, wasn't checked against measurement.", "The charge +1 is stable by only 0.01 eV, which is within this method's error, so it may not be stable at all. In the study in r²SCAN, the last hole at a charge of +2 is bound hardly more deeply, if at all, than one that traps itself in the perfect crystal, which gains 0.80 eV with its self-interaction avoided. So it may belong or pass to the host, and that charge may not be stable. In our tests on oxides of Zn, Cd or main-group metals, DD-RSH-CAM's gap was usually wider than the measured one, in nine of them by 0.7 eV on average. So this gap may be too wide, and levels may lie nearer one edge or both than is given.", "The search can miss holes that are trapped on separate anions, and the hybrid was given a further start for them only where its notes say so, on one choice of atoms. So a state with several holes may lie lower than any here, by some tenths of an eV or more, which would move or add levels on the valence band's side.", "This Gd has its usual valence at a charge of 0, so at −2 the last electrons may be trapped on the host's atoms beside it."]}, "run_times": ["HSE06 single point, with a search for lower states, in our DFT code (80 atoms): 145 s on 8 vCPUs (AMD EPYC).", "HSE06 relaxation, with a search for lower states, in our DFT code (80 atoms): 60 s on 8 vCPUs (AMD EPYC).", "HSE06 band edges of the host in our DFT code (10 atoms): 10 s on 16 vCPUs (AMD EPYC).", "HSE06 relaxation of the host's own cell in our DFT code (10 atoms): 27 s on 8 vCPUs (Intel Xeon).", "HSE06 band edges of the host in our DFT code (10 atoms): 23 s on 8 vCPUs (AMD EPYC).", "HSE06 relaxation, with a search for lower states, in our DFT code, 7 runs (80 atoms): 12 to 30 s each on one H200.", "DD-RSH-CAM single point, with a search for lower states, in our DFT code (80 atoms): 190 s on 8 vCPUs (AMD EPYC).", "DD-RSH-CAM relaxation, with a search for lower states, in our DFT code (80 atoms): 142 s on 8 vCPUs (AMD EPYC).", "DD-RSH-CAM band edges of the host in our DFT code (10 atoms): 16 s on 16 vCPUs (AMD EPYC).", "DD-RSH-CAM relaxation of the host's own cell in our DFT code (10 atoms): 128 s on 8 vCPUs (Intel Xeon).", "DD-RSH-CAM band edges of the host in our DFT code (10 atoms): 110 s on 8 vCPUs (Intel Xeon).", "DD-RSH-CAM relaxation, with a search for lower states, in our DFT code, 7 runs (80 atoms): 20 to 58 s each on one H200.", "HSE06 single point, with a search for lower states, in our DFT code (80 atoms): 13 s on one H200.", "DD-RSH-CAM single point, with a search for lower states, in our DFT code (80 atoms): 15 s on one H200.", "HSE06 single point of a reference in our DFT code, 2 runs (1 to 2 atoms): 11 to 27 s each on 8 vCPUs (AMD EPYC).", "r²SCAN single point, with a search for lower states, in our DFT code, 3 runs (80 atoms): 42 to 43 s each on 8 vCPUs (AMD EPYC, Intel Xeon).", "r²SCAN single point of a reference in our DFT code, 2 runs (1 to 2 atoms): 3 to 6 s each on 8 vCPUs (AMD EPYC)."]}